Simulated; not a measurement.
{"formula": "ZrCr2", "space_group": "Fd-3m", "property": "the elastic constants, and the bulk, shear and Young's moduli", "method": {"name": "small strains, starting from the crystal as relaxed in optB88-vdW", "program": "VASP 6.6.1", "run_in": "optB88-vdW", "as_run": ["VASP strained the relaxed crystal, in optB88-vdW."], "in_general": "The cell is strained slightly along each independent direction, its atoms are relaxed, and the elastic constants are read from the stresses, in the ground state's own method and magnetic order. The moduli are Hill's means for a dense polycrystal at 0 K. They say how a perfect crystal gives at first, and nothing of when it yields or breaks. Our DFT code, VASP or ABINIT gives the forces and stresses, and our own scripts fit the constants to them. Outside our DFT code they also relax the atoms, and they correct VASP's stress for its cutoff."}, "notes": ["VASP strained the relaxed crystal, in optB88-vdW."], "structure": {"origin_choice": 2, "cell": {"a": 7.113}, "sites": [["Zr", "8a", 0.125, 0.125, 0.125], ["Cr", "16d", 0.5, 0.5, 0.5]], "relaxed_in": "optB88-vdW", "starting_structure": "a measured one from the Crystallography Open Database"}, "values": {"bulk_modulus_in_GPa": 184, "shear_modulus_in_GPa": 49, "Young's_modulus_in_GPa": 134}, "notes_on_the_results": {"notes": ["Elastic constants in GPa (atoms relaxed under strains of about 2%): C₁₁ = 243, C₁₂ = 154, C₄₄ = 51.4.", "A polycrystal, by Hill's mean: bulk modulus 184 GPa, shear modulus 48.7 GPa, Young's modulus 134 GPa, Poisson's ratio 0.38."]}, "run_times": {"this_calculation": ["The learned potential PET-OMat, finite-difference Hessian to precondition DFT's relaxation, 2 runs (6 atoms): 7 s each on 4 vCPUs (Intel Xeon).", "VASP, optB88-vdW relaxation in a fixed cell for the elastic constants, 2 runs (6 atoms, 14×14×14 k-mesh): 11 min (3 steps) and 12 min (2 steps) on 16 vCPUs (AMD EPYC).", "Together these used 6.2 vCPU-hours."]}}